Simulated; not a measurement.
{"formula": "Sc2Hf2N3", "space_group": "C2/m", "property": "orbital make-up of the electronic states", "method": {"name": "r²SCAN, with Löwdin's projections of the states", "program": "our DFT code", "known_error": "In our tests on 61 crystals, our DFT code and VASP agreed within 0.05 eV on a centre and 1 point on a share nine times in ten, but another choice of orbitals often changes a share by 10 to 60% of itself, and typically moves a centre by 0.1 eV, or by 0.3 for an early metal's d and 0.7 for a metal's p."}, "notes": ["Our DFT code projects the states on free atoms' orbitals, made orthogonal by Löwdin's method, and our own script averages over energy, so counts and shares are approximate.", "A shell's centre is the mean energy of the middle 80% of its filled states, over all its element's atoms, and its marks are the means around their 10% and 90% points. Its count includes its share of the bonds, so a formally empty shell has one too.", "What a shell has below the lowest energy that is counted, as in the 2s bands of N, O and F, is left out, so its count can be short.", "Energies are from the Fermi level, and states are counted down to −12 eV. A shell may have gaps between its marks, so its centre is a mean and needn't be a level. Weight in a distant band can pull a mark far out, and the centre too.", "Densities of states are of both spins, and are converged to about 5%, except beside narrow peaks and in dips. Those at the Fermi level are averaged over about 0.1 eV, so beside a steep edge they take in its tail.", "The rest of the states lies in shells that aren't named, such as most elements' outer s, or in no orbital, as between the atoms. Most metals' empty p shells aren't projected on, so their neighbours' counts and shares take in part of that weight.", "The d shell of Sc is wide enough to take in part of the neighbours' states, so its weight in the filled states and at the Fermi level can be too high.", "These states are calculated without spin–orbit coupling, which would split Hf 5d."], "structure": {"cell": {"a": 10.665, "b": 3.219, "c": 5.502, "beta": 101.82}, "sites": [["Sc", "4i", 0.3743, 0, 0.1246], ["Hf", "4i", 0.1327, 0, 0.3621], ["N", "2a", 0, 0, 0], ["N", "4i", 0.2503, 0, 0.7507]], "relaxed_in": "r²SCAN", "starting_structure": "a calculated one from the Alexandria database"}, "values": {"filled_shells": {"Sc 3d": {"electrons_per_atom": 1.7, "centre_eV": -3.01, "lower_mark_eV": -5.9, "upper_mark_eV": -0.4}, "Hf 5d": {"electrons_per_atom": 2.5, "centre_eV": -3.19, "lower_mark_eV": -6.1, "upper_mark_eV": -0.4}, "N 2p": {"electrons_per_atom": 4.2, "centre_eV": -4.77, "lower_mark_eV": -6.3, "upper_mark_eV": -3.5}}, "states_at_the_fermi_level_per_eV_per_atom": 0.33, "mean_states_per_eV_per_atom_in_ranges_from_the_fermi_level": {"−1.5 to 0 eV": 0.32, "−0.3 to 0 eV": 0.38, "0 to 0.3 eV": 0.31, "0 to 1.5 eV": 0.35}, "shares_at_the_fermi_level_percent": {"Hf 5d": 54, "Sc 3d": 32, "N 2p": 9, "the rest": 5}, "states_at_the_fermi_level_per_eV_per_atom_of_its_element": {"Sc 3d": 0.38, "Hf 5d": 0.63, "N 2p": 0.071}}, "ground_state": {"method": "r²SCAN", "program": "our DFT code", "energy_above_hull_meV_per_atom": 90, "magnetic_order": "none"}, "notes_on_the_results": {"notes": ["Within 1.5 eV of the Fermi level the density of states, per eV and atom and averaged over about 0.1 eV, is highest (0.44) at the upper end of that range. Within 1.5 eV of the Fermi level it is lowest (0.19) at −1.15 eV.", "The remaining notes are on the crystal's structure and ground state.", "Another structure of this formula, one from Alexandria in space group C2/m too but with its atoms arranged differently, lies 20 meV per atom below the crystal."]}, "run_times": {"this_property": ["Our DFT code, r²SCAN single point with density of states (7 atoms, 1,008 k-points, 5,292-point k-mesh for the density of states): 42 s on 16 vCPUs (AMD EPYC)."]}}